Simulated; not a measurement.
{"formula": "CaMg14Co", "space_group": "P-6m2", "property": "electric field gradients and quadrupole couplings", "method": {"name": "r²SCAN", "program": "dft", "known_error": "In our tests on 74 crystals, none a known magnet or with a U, 83 quadrupole couplings lay typically 10% from the measured ones, but small ones can be far off, and in four salts with nearly degenerate d orbitals Fe's Mössbauer splittings were mostly 1.6 to 3 times too large."}, "notes": ["The gradients are those of the magnetic state, whose order, uneven filling of the orbitals or slight distortion can give a site a gradient or an asymmetry that the structure's symmetry forbids.", "The remaining notes are on the crystal's structure and ground state.", "r²SCAN puts the magnetic metals Cr, Fe and Co too low in energy beside many of their compounds, so one that has been made can seem unstable, most of all where that element is among its competing phases.", "r²SCAN can give a metal moments that are too large, or that the real one lacks, and can choose the wrong order."], "caution": "Some of these results are doubtful; see the notes after them.", "values": {"sites": null}, "structure": {"cell": {"a": 6.409, "c": 10.205}, "sites": [["Ca", "1a", 0, 0, 0], ["Mg", "2h", "1/3", "2/3", 0.2399], ["Mg", "3j", 0.5056, 0.4944, 0], ["Mg", "3k", 0.4959, 0.5041, 0.5], ["Mg", "6n", 0.8371, 0.1629, 0.2694], ["Co", "1b", 0, 0, 0.5]], "relaxed_in": "r²SCAN", "starting_structure": "a calculated one from the Alexandria database"}, "ground_state": {"method": "r²SCAN", "program": "dft", "energy_above_hull_meV_per_atom": 108, "magnetic_order": "ferromagnetic", "kind_of_order_is_decided_in_this_method": false}, "notes_on_the_results": {"notes": ["The gradients are for atoms at rest. Vzz is the tensor's principal value of largest size, in 10²¹ V/m², and η its asymmetry. C_Q is the size of eQVzz/h, for ⁵⁹Co, which has spin 7/2 and Q = +420 mb (Stone, IAEA, INDC(NDS)-0833, 2021). A site's number counts its element's sites in the structure's order. None is given as a value, since a gradient at Co didn't settle.", "The gradient at Co didn't settle, since its Vzz of about −0.59 changes by 0.18 on a coarser mesh of k-points.", "Vzz at other sites: Ca +0.85, Mg1 −0.14, Mg2 −0.34 to −0.23, Mg3 −0.48 to −0.45 (with η = 0.83, so of unsure sign), Mg4 +0.38.", "At another element's site that isn't called unsure, a coarser mesh of k-points may change the gradient by up to a quarter, or by 0.04 × 10²¹ V/m² where it is small.", "The remaining notes are on the crystal's structure and ground state.", "Another structure of this formula, one from the Materials Project in space group Amm2, lies 5 meV per atom below the crystal.", "The magnetic order is undecided, since an order that lay near or below parallel spins in rougher runs has no final run on this structure.", "A distortion to a lower symmetry strains the crystal by up to 0.5% and shifts atoms by up to 0.03 Å, which is averaged out in the structure that is given."]}, "run_times": {"this_property": ["r²SCAN single point with electric field gradients, 2 runs (32 atoms, spin-polarised): 2.2 min (135 k-points) and 3.7 min (80 k-points) on 16 vCPUs."]}}